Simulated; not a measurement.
{"material": "amorphous In₄₂Zn₄₀Mg₁₈ oxide", "family": "amorphous oxide semiconductors", "design": {"base": "In", "second": "Zn", "second_percent": 40, "third": "Mg", "third_percent": 18, "fourth": null, "fourth_percent": 0}, "nominal_atomic_percent": {"In": 19.0, "Mg": 8.14, "O": 54.75, "Zn": 18.1}, "method": "One cell of this glass, which learned potentials quenched from the melt and DFT then relaxed. One cell's values scatter about the glass's. Springs kept the hot anions from pairing. So fast a quench leaves more disorder than a real glass has, and the composition may really crystallise or unmix. VASP then calculated the cells in r²SCAN+rVV10 at one k-point, without spin. A cell counts as relaxed if no force is over 0.15 eV/Å. A learned potential proposes how the ions follow a strain or a field, and directions in which it slides are pinned. That can leave one cell's modulus a fifth too high. The moduli are Voigt's averages, an upper bound. Neighbours are counted within 1.32 times the cation's usual distance to its three nearest anions, and their means are over the cations. The mean bond length averages each kind of bond's median. The formation energy is from the elements' crystals and molecules, whose runs had their own cutoff and k-meshes, with no correction. The electrons' responses are plain r²SCAN's. ε∞ is from our DFT code, by perturbation theory on a 3×3×3 mesh, with the cells as VASP had relaxed them. The ions' part of κ is VASP's, with Born charges from a finite field at one k-point. The spectrum is VASP's, of independent electrons on a 3×3×3 mesh, with the empty bands raised by HSE06's shift. Tauc's line is fitted where α is 30,000 to 200,000 per cm, and no gap is given where it ends well below the cells' lowest transitions. The index is at 633 nm, from our DFT code's ε∞, with that spectrum's dispersion.", "check_against_measurements": {"summary": "Against measurements on dense films and bulk glasses of oxides and oxynitrides, this method's mean error, and its root-mean-square error in a change, were: density 1% low and 5% (45 cases); Young's modulus 18% low and 21% (29 cases); index 1% high and 3% (34 cases); dielectric constant κ 3% low and 37% (76 cases); Tauc gap 13% low and 23% (31 cases, and 1 with no value). Over amorphous materials of all sorts, they were 1% high and 2% for 50 bond lengths, and 1% high and 13% for 53 coordination numbers. No formation energy or thermal conductivity was compared. Those cases had ε∞ from VASP's finite field at one k-point, so the index and κ with our DFT code's ε∞ haven't been compared with measurements.", "properties": {"density": {"bar": "met", "least_change_taken_as_resolved": "12%"}, "Young's modulus": {"bar": "missed, with an error in a change of 21% (23% among films), against a bar of 11% and 64% for predicting no change", "least_change_taken_as_resolved": "26%"}, "refractive index": {"bar": "missed, with an error in a change of 4.1% among films, against a bar of 3.5% and 19% for predicting no change", "least_change_taken_as_resolved": "7%"}, "dielectric constant κ": {"bar": "missed, with an error in a change of 37% (45% among films), against a bar of 15% and 90% for predicting no change", "least_change_taken_as_resolved": "57%"}, "mean bond length": {"bar": "missed, with an error in a change of 2.7% among films, against a bar of 2% and 22% for predicting no change", "least_change_taken_as_resolved": "4%"}, "mean coordination number": {"bar": "missed, with an error in a change of 13% (15% among films), against a bar of 10% and 69% for predicting no change", "least_change_taken_as_resolved": "17%"}}}, "atoms_in_the_cell": {"In": 20, "Mg": 8, "O": 56, "Zn": 18}, "density_g_per_cm3": 5.934, "youngs_modulus_gpa": 116.229, "mean_coordination": 4.848, "mean_bond_length_angstrom": 2.085, "formation_energy_ev_per_atom": -1.879, "static_dielectric_constant": 12.493, "refractive_index": 2.105, "bulk_modulus_gpa": 117.366, "shear_modulus_gpa": 43.533, "electronic_dielectric_constant": 4.171, "hse06_gap_between_levels_at_gamma_ev": 2.373, "failures": [], "structure_from_the_learned_potential": {"cubic_cell_side_angstrom": 10.881, "positions_angstrom": {"In": [[10.12, 5.102, 6.289], [9.012, 6.137, 9.25], [5.282, 1.841, 1.259], [7.278, 7.189, 4.838], [4.358, 5.31, 6.483], [10.683, 0.216, 2.193], [4.008, 2.416, 8.741], [5.948, 4.82, 9.784], [5.118, 2.244, 5.747], [3.065, 6.514, 1.153], [2.74, 9.625, 1.796], [10.473, 0.268, 7.51], [10.866, 5.596, 0.851], [1.633, 1.132, 10.599], [0.938, 8.449, 10.131], [1.432, 4.988, 8.814], [3.85, 7.472, 4.05], [2.74, 1.568, 3.13], [1.906, 7.452, 6.689], [5.685, 10.333, 4.149]], "Mg": [[5.146, 8.91, 6.901], [6.349, 6.588, 1.397], [9.835, 8.123, 6.847], [9.842, 3.101, 8.644], [0.342, 3.461, 3.0], [3.225, 4.538, 3.585], [0.291, 7.829, 3.543], [7.304, 3.392, 7.245]], "O": [[4.85, 6.262, 10.808], [8.83, 0.41, 1.136], [5.219, 2.976, 10.329], [0.232, 6.525, 7.587], [5.897, 4.781, 7.764], [8.064, 10.636, 8.961], [7.598, 5.485, 10.824], [7.313, 8.327, 0.679], [1.626, 10.673, 3.362], [3.879, 3.136, 2.194], [8.219, 2.608, 9.844], [8.743, 4.59, 7.756], [0.795, 9.313, 8.232], [9.733, 3.996, 1.784], [0.562, 3.715, 7.325], [2.755, 6.103, 5.19], [5.36, 8.78, 8.836], [7.102, 2.95, 5.245], [10.819, 1.332, 9.319], [3.383, 0.657, 1.141], [0.644, 8.452, 5.369], [5.902, 0.256, 10.76], [5.361, 7.264, 5.697], [1.859, 3.111, 4.252], [0.914, 10.154, 0.53], [3.474, 3.191, 6.912], [2.335, 3.238, 9.9], [0.986, 2.0, 1.652], [5.905, 1.953, 7.742], [3.169, 0.503, 9.148], [3.155, 8.649, 10.72], [3.213, 9.135, 6.43], [2.065, 7.775, 2.583], [1.378, 0.709, 6.449], [7.346, 9.024, 3.914], [10.066, 7.455, 10.721], [6.075, 10.451, 6.183], [1.719, 4.888, 2.0], [3.142, 6.267, 8.054], [10.066, 6.629, 2.49], [9.256, 9.952, 6.29], [9.393, 1.045, 3.813], [9.997, 9.248, 2.853], [4.175, 0.932, 4.519], [9.934, 3.988, 4.541], [8.369, 7.758, 8.213], [4.795, 4.159, 4.753], [8.981, 1.809, 7.079], [9.183, 6.81, 5.436], [4.465, 6.082, 2.616], [4.414, 9.146, 3.037], [7.192, 5.861, 3.186], [10.462, 4.652, 9.879], [1.678, 6.386, 10.475], [6.396, 0.518, 2.54], [6.928, 3.122, 1.994]], "Zn": [[6.385, 4.09, 3.646], [8.278, 3.676, 0.578], [9.018, 5.184, 3.235], [1.661, 10.098, 5.174], [8.998, 2.348, 5.194], [2.554, 3.555, 0.871], [6.773, 1.333, 9.4], [2.428, 10.397, 7.7], [9.106, 8.106, 1.497], [4.13, 7.38, 9.381], [1.701, 2.684, 6.129], [4.441, 10.103, 10.069], [8.987, 9.973, 4.369], [7.334, 8.824, 9.437], [7.669, 0.092, 7.046], [8.034, 1.634, 2.568], [9.163, 0.827, 10.225], [7.085, 10.148, 1.2]]}}, "structure_relaxed_by_dft": {"cubic_cell_side_angstrom": 10.849, "positions_angstrom": {"In": [[10.103, 5.088, 6.259], [9.001, 6.127, 9.206], [5.278, 1.836, 1.258], [7.239, 7.158, 4.81], [4.329, 5.297, 6.466], [10.653, 0.216, 2.179], [4.009, 2.411, 8.709], [5.961, 4.791, 9.762], [5.104, 2.246, 5.724], [3.064, 6.5, 1.147], [2.727, 9.599, 1.786], [10.434, 0.247, 7.501], [10.834, 5.577, 0.85], [1.638, 1.139, 10.554], [0.931, 8.424, 10.097], [1.434, 4.963, 8.794], [3.812, 7.463, 4.054], [2.737, 1.567, 3.121], [1.878, 7.445, 6.697], [5.657, 10.306, 4.142]], "Mg": [[5.131, 8.872, 6.878], [6.335, 6.567, 1.383], [9.779, 8.092, 6.802], [9.82, 3.089, 8.608], [0.342, 3.443, 2.99], [3.2, 4.537, 3.58], [0.279, 7.792, 3.534], [7.291, 3.368, 7.225]], "O": [[4.842, 6.22, 10.778], [8.799, 0.436, 1.144], [5.208, 2.96, 10.302], [0.204, 6.51, 7.591], [5.862, 4.738, 7.742], [8.079, 10.599, 8.935], [7.599, 5.489, 10.793], [7.275, 8.306, 0.675], [1.618, 10.647, 3.341], [3.886, 3.132, 2.202], [8.184, 2.612, 9.791], [8.715, 4.582, 7.722], [0.828, 9.277, 8.196], [9.71, 3.966, 1.783], [0.56, 3.704, 7.307], [2.715, 6.088, 5.19], [5.347, 8.761, 8.81], [7.087, 2.944, 5.211], [10.796, 1.335, 9.283], [3.385, 0.656, 1.123], [0.614, 8.416, 5.358], [5.905, 0.246, 10.744], [5.335, 7.233, 5.687], [1.848, 3.103, 4.24], [0.913, 10.132, 0.517], [3.456, 3.188, 6.895], [2.337, 3.228, 9.871], [0.99, 1.998, 1.637], [5.897, 1.926, 7.713], [3.177, 0.502, 9.117], [3.153, 8.609, 10.7], [3.207, 9.1, 6.377], [2.045, 7.753, 2.578], [1.356, 0.695, 6.427], [7.312, 8.996, 3.902], [10.028, 7.445, 10.682], [6.039, 10.421, 6.172], [1.72, 4.877, 2.003], [3.125, 6.253, 8.037], [10.027, 6.599, 2.479], [9.219, 9.924, 6.273], [9.39, 1.041, 3.805], [9.969, 9.216, 2.835], [4.141, 0.92, 4.526], [9.916, 3.976, 4.521], [8.329, 7.74, 8.173], [4.767, 4.152, 4.742], [8.953, 1.809, 7.066], [9.145, 6.778, 5.402], [4.449, 6.073, 2.626], [4.391, 9.124, 3.027], [7.162, 5.848, 3.159], [10.431, 4.623, 9.853], [1.668, 6.364, 10.444], [6.387, 0.538, 2.56], [6.909, 3.132, 1.969]], "Zn": [[6.335, 4.092, 3.611], [8.275, 3.664, 0.56], [8.973, 5.154, 3.225], [1.637, 10.06, 5.144], [8.99, 2.341, 5.184], [2.561, 3.544, 0.875], [6.753, 1.313, 9.375], [2.458, 10.381, 7.655], [9.07, 8.08, 1.489], [4.136, 7.35, 9.353], [1.69, 2.662, 6.112], [4.438, 10.068, 10.058], [8.962, 9.936, 4.354], [7.323, 8.801, 9.429], [7.634, 0.097, 7.026], [8.019, 1.667, 2.587], [9.148, 0.837, 10.205], [7.078, 10.122, 1.229]]}}, "run_times": ["r²SCAN response to a field in our DFT code, 4 runs (97 to 102 atoms): 26 to 33 s each on one H100."]}